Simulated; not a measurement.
{"material": "amorphous Al₆₀Hf₃₁Ta₉ oxide", "nominal_atomic_percent": {"Al": 21.86, "Hf": 11.29, "O": 63.57, "Ta": 3.28}, "how_its_cells_were_made": "The learned potential PET-MAD-S 1.6 cooled 6 melts of about 97 atoms (starting temperature 4000 to 4500 K) at 88 to 99 K/ps, with its pressure corrected to DFT's, to 45% of their starting temperature, and then to 300 K in a few ps. VASP, in r²SCAN+rVV10 without spin, then relaxed each glass's atoms and volume at 0 K. Springs kept the hot anions from pairing. So fast a quench leaves more disorder than a real glass has, and the composition may really crystallise or unmix.", "cell": "Number 1 of 6. One cell's values scatter about the glass's.", "atoms_in_the_cell": {"Al": 21, "Hf": 11, "O": 61, "Ta": 3}, "structure": {"method": "A learned potential's quench, last relaxed in r²SCAN+rVV10 by our DFT code.", "cubic_cell_side_angstrom": 10.268, "positions_angstrom": {"Al": [[2.07, 4.29, 9.33], [3.97, 8.03, 6.91], [0.27, 4.34, 4.64], [4.1, 2.16, 0.45], [7.86, 2.76, 6.65], [9.72, 5.93, 9.85], [7.18, 0.32, 0.17], [1.29, 7.36, 0.81], [0.3, 3.77, 7.11], [3.74, 7.58, 2.84], [6.34, 7.04, 4.71], [3.08, 4.54, 3.63], [2.57, 9.98, 1.61], [5.45, 4.66, 1.15], [4.63, 0.41, 3.32], [5.87, 2.45, 8.57], [3.56, 6.51, 9.92], [1.95, 6.72, 5.43], [1.12, 9.64, 6.65], [4.33, 9.76, 9.25], [6.99, 8.31, 2.45]], "Hf": [[6.55, 9.67, 6.48], [1.66, 1.34, 8.98], [8.92, 2.94, 9.65], [9.32, 8.42, 4.72], [6.42, 7.48, 9.55], [4.04, 1.3, 6.33], [9.38, 8.71, 8.63], [8.53, 5.72, 2.22], [7.74, 5.81, 7.02], [9.85, 0.28, 1.61], [4.66, 4.91, 7.04]], "O": [[1.59, 3.66, 3.58], [6.6, 1.4, 7.1], [2.04, 5.71, 0.19], [2.55, 2.83, 0.02], [3.43, 9.29, 3.11], [8.99, 4.45, 6.32], [6.72, 4.66, 2.42], [5.36, 8.12, 5.75], [8.52, 4.67, 0.38], [2.89, 6.31, 3.78], [8.72, 9.7, 0.03], [8.68, 9.39, 2.87], [8.38, 6.65, 8.79], [3.53, 5.14, 8.67], [0.14, 4.58, 8.91], [4.67, 1.26, 9.27], [5.84, 2.05, 3.16], [5.83, 9.39, 10.26], [0.51, 7.24, 4.45], [6.88, 3.88, 7.73], [2.29, 8.33, 6.36], [9.46, 1.55, 3.35], [0.03, 1.73, 0.06], [9.89, 8.56, 6.68], [4.59, 9.79, 7.4], [0.96, 9.04, 1.42], [0.36, 2.72, 5.52], [0.62, 10.2, 4.98], [7.86, 7.18, 3.58], [7.75, 7.49, 5.91], [5.48, 7.34, 3.13], [7.31, 8.92, 8.2], [5.37, 3.36, 0.03], [10.12, 6.44, 1.32], [2.72, 10.14, 10.02], [5.95, 6.28, 7.88], [1.42, 0.98, 2.34], [3.58, 6.34, 6.29], [4.51, 2.93, 7.37], [9.27, 2.48, 7.74], [7.42, 7.37, 1.02], [7.3, 1.79, 9.49], [2.32, 0.69, 7.1], [1.16, 5.15, 5.97], [7.37, 2.72, 4.87], [3.02, 1.43, 4.54], [6.35, 5.32, 5.3], [4.14, 7.9, 8.84], [9.26, 4.64, 3.57], [1.74, 3.1, 7.95], [4.34, 4.22, 2.46], [4.25, 3.92, 4.93], [3.11, 7.65, 1.14], [3.98, 0.99, 1.74], [7.83, 1.22, 1.58], [7.98, 10.2, 5.15], [5.18, 6.15, 0.32], [0.44, 7.46, 9.43], [5.29, 0.43, 5.02], [6.26, 9.88, 2.84], [0.39, 10.19, 8.3]], "Ta": [[1.15, 1.58, 4.16], [5.92, 3.78, 3.94], [7.59, 1.0, 3.55]]}}, "density": {"method": "The volume that VASP's r²SCAN+rVV10 gave after the learned potential's quench.", "known_error": "It was 4% from the measured density (root mean square) in 45 oxide glasses and dense films.", "g_per_cm3": 6.21}, "thermal_conductivity": {"method": "Calculated by the harmonic theory of Allen and Feldman, in r²SCAN+rVV10 without spin, by our plane-wave PAW DFT code. That relaxed the cell's atoms again at its volume, to 0.003 eV/Å, and found its force constants by perturbation theory, at 500 eV and Γ. They were interpolated to 4×4×4 wavevectors, with the long-ranged forces of the Born charges. A mode's diffusivity sums its couplings to the others by the heat flux, and we gave that sum's delta function a Gaussian's standard deviation of 1.5 meV, which is four spacings of the lower half of the modes. The modes have Bose–Einstein statistics, and the structure is frozen at every temperature. Anharmonicity, the long free paths of sound waves, any electrons' heat and a film's interfaces are left out.", "known_error": "It usually reads low, and it failed its check on films. For about 55 bulk oxide glasses at room temperature, it gave a median 0.8 of the measured value, and 0.65 to 1.1 for eight in ten. About a quarter of those were measured as diffusivities, which we multiplied by our own heat capacities. For 19 oxide and nitride films the median was 0.8 too, but that range was 0.5 to 1.6, and it predicted the changes between one laboratory's films no better than assuming none. In–Zn and In–Ga–Zn oxides read 0.45 to 0.75, and no oxide of Hf or Zr could be checked. Other temperatures are nearly unchecked, and the cold values can be much lower still, as Si₃N₄'s was at 100 K.", "at_300_k_w_per_m_k": 0.959, "along_x_y_and_z_at_300_k_w_per_m_k": [0.927, 0.98, 0.97], "by_temperature_w_per_m_k": {"100 K": 0.387, "150 K": 0.583, "200 K": 0.744, "250 K": 0.867, "300 K": 0.959, "400 K": 1.08, "500 K": 1.15, "600 K": 1.19}}, "dielectric_response": {"method": "Perturbation theory in r²SCAN+rVV10 by our DFT code, on a shifted 2×2×2 mesh, with the ions' part from the harmonic modes at Γ. One soft mode can dominate that part in a cell.", "known_error": "These weren't themselves checked against measurements. In 356 oxide cells both constants were a median 2% above those of a method in VASP, whose static constant erred by about 25% against measured oxides. That one was 1.6 to 1.8 times too high for five of nine films with much La or Zr, and only 0.4 to 0.6 of the four highest measured constants, those of Nb₂O₅, SrTa₂O₆, LaLuO₃ and a bismuth borate.", "electronic_dielectric_constant": 3.59, "static_dielectric_constant": 14.4, "mean_born_charges_e": {"Al": 2.98, "Hf": 4.7, "O": -2.15, "Ta": 5.64}}, "run_times": ["r²SCAN+rVV10 relaxation, perturbation theory with a field and Allen–Feldman sums in our DFT code (96 atoms): 520 s on 16 vCPUs (AMD EPYC)."]}